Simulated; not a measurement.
{"formula": "Mn3Fe", "space_group": "Cmcm", "property": "magnetic ordering temperature, exchange couplings and magnons", "method": {"name": "r²SCAN linear response, with a classical Monte Carlo", "program": "The DFT code and UppASD 6.0.2"}, "notes": ["The spins are turned slightly, with all the electrons free to relax, and the energy is mapped on E = −Σ J e·e over pairs of unit vectors, so a positive J favours parallel spins.", "The model leaves out anisotropy, which can hold a collinear order against a small gain.", "The Curie–Weiss temperature is much rougher than an ordering temperature, and can have the wrong sign where couplings compete.", "A coupling's neighbours are the number of such pairs that an atom of its first site has, on average.", "An element's sites are numbered as they come in the structure.", "The remaining notes are on the crystal's structure and ground state.", "r²SCAN puts the magnetic metals Cr, Fe and Co too low in energy beside many of their compounds, so one that has been made can seem unstable, most of all where that element is among its competing phases.", "A non-collinear magnetic order, of which none was calculated, may be lower.", "r²SCAN can give a metal moments that are too large, or that the real one lacks, and can choose the wrong order.", "r²SCAN's large moments on Mn made several metals' volumes over 5% too large in our tests."], "caution": "Some of these results are doubtful; see the notes after them.", "values": {"curie_temperature_K": null, "mean_field_temperature_K": null, "curie_weiss_temperature_K": -1780, "model_keeps_the_order": false, "magnon_bandwidth_meV": null, "mean_spins_with_what_they_induce_μB": {"Mn1": 3.73, "Mn2": 3.29, "Fe": 2.27}, "chief_couplings": [{"pair": "Mn2–Fe", "distance_Å": 2.52, "neighbours": 1, "spins": "parallel", "J_meV": -6.3}, {"pair": "Mn2–Fe", "distance_Å": 2.6, "neighbours": 2, "spins": "parallel", "J_meV": -9.7}, {"pair": "Mn2–Fe", "distance_Å": 2.65, "neighbours": 1, "spins": "parallel", "J_meV": 37.8}, {"pair": "Mn1–Mn2", "distance_Å": 2.54, "neighbours": 2, "spins": "opposed", "J_meV": -84.7}, {"pair": "Mn1–Mn2", "distance_Å": 2.61, "neighbours": 4, "spins": "opposed", "J_meV": -58.6}, {"pair": "Mn1–Mn2", "distance_Å": 2.64, "neighbours": 2, "spins": "opposed", "J_meV": -48.8}, {"pair": "Mn1–Fe", "distance_Å": 2.77, "neighbours": 2, "spins": "opposed", "J_meV": 47.7}, {"pair": "Mn1–Fe", "distance_Å": 2.8, "neighbours": 2, "spins": "opposed", "J_meV": 60.8}, {"pair": "Fe–Fe", "distance_Å": 3.28, "neighbours": 2, "spins": "parallel", "J_meV": 112.4}, {"pair": "Mn2–Mn2", "distance_Å": 2.79, "neighbours": 2, "spins": "parallel", "J_meV": -22.5}, {"pair": "Mn2–Mn2", "distance_Å": 2.79, "neighbours": 1, "spins": "parallel", "J_meV": -10.9}]}, "structure": {"cell": {"a": 5.525, "b": 8.753, "c": 4.334}, "sites": [["Mn", "4c", 0, 0.1577, 0.25], ["Mn", "8g", 0.2475, 0.8999, 0.25], ["Fe", "4c", 0, 0.6404, 0.25]], "relaxed_in": "r²SCAN", "starting_structure": "a calculated one from the Open Quantum Materials Database"}, "ground_state": {"method": "r²SCAN", "program": "dft", "energy_above_hull_meV_per_atom": 84, "magnetic_order": "ferrimagnetic", "kind_of_order_is_decided_in_this_method": null}, "notes_on_the_results": {"notes": ["In this calculation it is a metal.", "All of one atom's couplings add up to: Mn1 +481, Mn2 +122, Fe −202 meV. In such a sum each counts as positive where it favours this order. The model fades them out between 12 and 24 Å, and each sum is of the faded ones, though the chief couplings are given whole. Couplings that aren't listed change these sums markedly. In the model, parallel spins lie 252 meV per spin above this order, with the structure held.", "Cooled in UppASD, the model ends in another collinear order, 180 meV per spin below this order. That gain is 73.5% of the cooled state's energy. In that state the Mn1–Fe pairs at 2.77 Å that are opposed in this order have a mean cosine of +1.00, and the Mn1–Fe pairs at 2.80 Å that are opposed in this order have a mean cosine of +1.00.", "In a classical Monte Carlo (UppASD) the cooled state orders at 1540 K, against 2080 K in mean field. Since that state isn't the collinear order that was calculated, neither of its temperatures is given as a value. Couplings from small turns may not hold so far from the calculated order, so they suggest only that turning some spins would lower it. In a ferrimagnet the Curie–Weiss temperature describes only the susceptibility far above the transition, and says little about the transition itself.", "The response is on a k-mesh of 1,000 points, with a smearing of 0.1 eV.", "A metal's distant couplings converge slowly. In our test on 142 metals of up to 16 atoms, by the force theorem, a k-mesh 1.5 times as fine, with the couplings faded out by 36 Å, changed the mean-field temperature by a median 1%. It changed those stiffnesses and magnon speeds that we would give as values by a median 3%, and one in ten by over 14%, and it reversed the order's stability against small turns in 9 of the metals.", "The remaining notes are on the crystal's structure and ground state.", "Whether the kind of order is decided isn't given, since it didn't pass our checks.", "The crystal's relaxation began in space group P6_3/mmc with 8 atoms in the primitive cell, and didn't keep that symmetry.", "Another structure of this formula, one built by analogy with a form of FeNi₃, in space group P4/mmm, lies 34 meV per atom below the crystal."]}, "run_times": {"this_property": ["r²SCAN single point (8 atoms, 126 k-points, spin-polarised, light settings): 12 s on 4 vCPUs (AMD EPYC).", "r²SCAN single point with exchange couplings (8 atoms, 1,000 k-points, spin-polarised): 32 min on 8 vCPUs (Intel Xeon).", "UppASD, classical Heisenberg Monte Carlo temperature scan with the model's ground state (8 spins and 17,788 couplings per cell, supercells of some thousands of spins): 29 min on 4 vCPUs (Intel Xeon).", "Together these used 6.2 vCPU-hours."]}}